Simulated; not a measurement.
{"property": "cleavage", "host": "Ti2AlC", "host_structure": "MAX-phase", "plane": "(1 1 -2 0)", "series": ["The cleavage of MAX-phase Ti2AlC", "The cleavage of MAX-phase crystals on (1 1 -2 0)"], "definition": "The work of separation is the energy to part the crystal at a cut, per unit area, and so is the sum of the two new faces' energies. The rigid one moves the two sides apart with no atom relaxed, and the traction is its slope with the opening. The cut is the one with the lowest relaxed work that was found in the plane's own cell, and the lowest work also counts any wider cell that was searched. Griffith's toughness is the stress intensity at which a sharp mode-I crack on this plane releases the lowest work, by anisotropic elasticity in plane strain. It is given as a range over the directions of the crack's front. It leaves out lattice trapping and plastic flow, so a ductile metal's real toughness is far higher. The z axis is the plane's normal, so a slab's upper face is (1 1 -2 0).", "method": "r²SCAN in VASP 6.6.1 (a patched build), on 64 atoms that are 12.2 Å thick, in a cell of 5.29 × 13.71 Å, with about 12.5 Å of vacuum once they're apart. The learned potential PET-MAD ranked 21 cuts of the plane's own cell, and searched the lowest for other forms, in 158 relaxations from shakes and bursts of heat. No wider cell was searched. r²SCAN then relaxed the starts that are listed, and every value and structure here is DFT's. No atom was added or removed, and a reconstruction of a longer period would be missed. Proposed forms in which a layer peels off were left out, since in a metastable crystal they begin another phase. So were clean faces on which the search's heat or hard shakes had put an atom on another element's site, or sunk one metal below another, which takes diffusion. The slab's middle, with 16 of its atoms, was held as in the crystal. The rest was relaxed on 8 k-points, and the energy is on 20 k-points, with Methfessel–Paxton smearing of 0.2 eV and, where its faces differ, a dipole correction. A relaxation had that only if the slab has a gap and its two vacuum levels differ by over 1 eV. The closed cell has the same points in the plane, and its cut was opened by lengthening its third vector, with fewer points along that as it opens, which can move the curve's tail by up to 3% of the work. All values are from plane waves to 600 eV and the PAW datasets Ti_sv_GW, Al and C_GW_new. Stresses were corrected for the basis's Pulay stress. Moments, parallel on each face, were tried on any d elements among the atoms that lose bonds, and then also on any C or N that loses about three or more. A magnetic state is given if it's over 4 meV lower, so where moments are just setting in, a traction can be too high by a few per cent of the peak. PBEsol, RPBE and r²SCAN+rVV10 repeated the key energies, and the traction at r²SCAN's peak, as single points on its structures, strained to their own lattices, but for r²SCAN+rVV10, which is on r²SCAN's. The other functionals had the starting moments of r²SCAN's magnetic states, and tried no others. Bader's charges are from critic2. Neighbours are listed out to 2.57 Å, or to 1.22 times the nearest one's distance if that is more, and gaps are those on the k-mesh. There is no spin–orbit coupling, zero-point motion or temperature.", "known_errors": "The main method missed its check against published measurements, most of them taken from abstracts or at second hand: Griffith's toughness was off by 64% (1.3 MPa√m) at the median of 12 measured planes of metallic crystals, and too low in 9, as plastic flow adds to the real one, and the order was right in 60% of the pairs whose measurements differ by over 30%. The plane of lowest toughness was one that is seen to cleave most readily in 36 of 47 crystals. In a sample of planes, a finer k-mesh or a thicker slab moved the work by under 1%, but by 3% where a face reconstructs deeply. Single points in a second code, our DFT code, on the same structures gave most works within 2%, and all within about 4%. With dispersion a slab still attracts its images: twice the vacuum raised such functionals' works by up to 0.013 J/m², which is 3% of a layered crystal's. A harder search of the wider cells was then added wherever a wider form competes, except in metallic elements, but such a plane may have a still lower one. The traction is that of the cut of the lowest rigid work, and on the learned potential another cut's peak is over 10% lower in 4% of planes.", "doubts": ["Some of these results are doubtful; see the notes after them."], "rigid_work_of_separation_J_per_m2": {"r2SCAN": 5.47, "PBEsol": 5.74, "RPBE": 4.82, "r2SCAN+rVV10": 5.89}, "relaxed_work_of_separation_J_per_m2": {"r2SCAN": 5.01, "PBEsol": 5.34, "RPBE": 4.43, "r2SCAN+rVV10": 5.44}, "agreement_on_the_lowest_work": "The methods span 1.01 J/m², or 20% of their mean size.", "peak_traction_GPa": {"r2SCAN": 35.7, "PBEsol": 36.4, "RPBE": 31.8, "r2SCAN+rVV10": 36.6}, "agreement_on_the_traction": "The methods span 4.8 GPa, or 14% of their mean size.", "opening_at_the_peak_r2SCAN_ang": 0.6, "Griffith_toughness_r2SCAN_MPa_sqrt_m": [1.23, 1.25], "stiffness_along_the_normal_r2SCAN_GPa": 324, "cut": {"bonds_broken_in_the_cell": "8 Ti–C of 2.10 Å, 8 Ti–Al of 2.88 Å, 8 Al–Al of 3.05 Å", "outermost_atoms": "4 Ti + 2 Al + 2 C on both faces", "gap_between_its_atomic_planes_ang": 1.53, "bonds_broken_per_nm2": 33.1, "rigid_work_per_broken_bond_r2SCAN_eV": 1.03}, "perfect_crystal_r2SCAN": {"space_group": "P6_3/mmc (194)", "conventional_cell_to_which_the_indices_refer": {"a_ang": 3.055, "c_ang": 13.712, "gamma": 120.0}, "atoms": [{"element": "Ti", "neighbours_ang": "3 C at 2.103", "bader_charge_e": 1.42}, {"element": "Al", "neighbours_ang": "6 Ti at 2.885, 6 Al at 3.055", "bader_charge_e": -0.8}, {"element": "C", "neighbours_ang": "6 Ti at 2.103", "bader_charge_e": -2.04}]}, "rigid_opening_r2SCAN": {"columns": ["opening_ang", "energy_J_per_m2", "traction_GPa", "largest_moment_muB"], "rows": ["0 | 0.0 | -0.05 | –", "0.15 | 0.143 | 17.8 | –", "0.3 | 0.499 | 28.5 | –", "0.45 | 0.974 | 34.0 | –", "0.6 | 1.501 | 35.7 | –", "0.8 | 2.215 | 34.2 | –", "1.05 | 3.014 | 29.1 | –", "1.4 | 3.869 | 20.0 | 0.29", "1.9 | 4.625 | 10.8 | 0.38", "2.6 | 5.119 | 4.25 | 0.43", "3.6 | 5.368 | 1.23 | 0.46", "apart | 5.467 | – | 0.47"]}, "starts_on_the_coarser_mesh_r2SCAN": [{"start": "the rigid cut", "work_J_per_m2": 5.09}, {"start": "the rigid cut", "cut": {"bonds_broken_in_the_cell": "8 Ti–C of 2.10 Å, 10 Ti–Al of 2.88 Å, 8 Al–Al of 3.05 Å", "outermost_atoms": "1 Al on the upper face and 4 Ti + 1 Al + 2 C on the lower", "shape": "it shares one atomic plane's atoms between the sides"}, "work_J_per_m2": 5.36}, {"start": "the rigid cut", "cut": {"bonds_broken_in_the_cell": "8 Ti–C of 2.10 Å, 10 Ti–Al of 2.88 Å, 8 Al–Al of 3.05 Å", "outermost_atoms": "2 Ti + 1 Al + 1 C on both faces", "shape": "it shares one atomic plane's atoms between the sides"}, "work_J_per_m2": 5.42}, {"start": "a trial of moments", "work_J_per_m2": 5.01, "ended": "as the one given"}, {"start": "a shake of the best", "work_J_per_m2": 5.01}], "relaxed_slab_r2SCAN": {"work_function_eV": 3.3, "moment_muB_per_cell": 4.82, "outermost_atoms_of_either_face": [{"element": "Ti", "depth_ang": 0.0, "moved_outwards_ang": -0.03, "moved_sideways_ang": 0.1, "neighbours_ang": "1 C at 2.002, 1 C at 2.059", "bader_charge_e": 1.24, "moment_muB": 0.38}, {"element": "C", "depth_ang": 0.04, "moved_outwards_ang": -0.07, "moved_sideways_ang": 0.0, "neighbours_ang": "2 Ti at 2.002, 2 Ti at 2.063", "bader_charge_e": -1.75, "moment_muB": -0.02}, {"element": "Al", "depth_ang": 0.49, "moved_outwards_ang": -0.52, "moved_sideways_ang": 0.32, "neighbours_ang": "1 Al at 2.700, 1 Al at 2.725, 2 Ti at 2.771, 2 Ti at 2.828, 1 Al at 3.008", "bader_charge_e": -0.8, "moment_muB": -0.01}, {"element": "C", "depth_ang": 1.44, "moved_outwards_ang": 0.06, "moved_sideways_ang": 0.0, "neighbours_ang": "2 Ti at 2.059, 2 Ti at 2.099, 2 Ti at 2.143", "bader_charge_e": -2.08, "moment_muB": -0.02}, {"element": "Ti", "depth_ang": 1.51, "moved_outwards_ang": -0.01, "moved_sideways_ang": 0.01, "neighbours_ang": "1 C at 2.063, 2 C at 2.101", "bader_charge_e": 1.4, "moment_muB": 0.0}], "structure": {"cell_ang": [[5.291, 0.0, 0.0], [0.0, 13.712, 0.0], [0.0, 0.0, 23.2]], "atoms_ang": ["Ti 0.976 7.961 6.280", "Ti -0.976 1.105 6.280", "Ti -0.976 5.751 6.280", "Ti 0.976 12.607 6.280", "Al 0.561 3.428 6.770", "Al -0.561 10.284 6.770", "C 2.645 0.000 6.318", "C 2.645 6.856 6.318", "Ti 3.533 8.001 7.787", "Ti 1.758 1.145 7.787", "Ti 1.758 5.711 7.787", "Ti 3.533 12.567 7.787", "Al 3.373 3.428 7.839", "Al 1.918 10.284 7.839", "C 5.291 0.000 7.717", "C 5.291 6.856 7.717", "Ti 6.164 8.019 9.291", "Ti 4.418 1.163 9.291", "Ti 4.418 5.694 9.291", "Ti 6.164 12.550 9.291", "Al 6.172 3.428 9.476", "Al 4.409 10.284 9.476", "C 7.936 0.000 9.310", "C 7.936 6.856 9.310", "Ti 8.818 8.001 10.832", "Ti 7.054 1.145 10.832", "Ti 7.054 5.711 10.832", "Ti 8.818 12.567 10.832", "Al 8.818 3.428 10.832", "Al 7.054 10.284 10.832", "C 10.582 0.000 10.832", "C 10.582 6.856 10.832", "Ti 11.463 8.001 12.359", "Ti 9.700 1.145 12.359", "Ti 9.700 5.711 12.359", "Ti 11.463 12.567 12.359", "Al 11.463 3.428 12.359", "Al 9.700 10.284 12.359", "C 13.227 0.000 12.359", "C 13.227 6.856 12.359", "Ti 14.100 8.019 13.900", "Ti 12.354 1.163 13.900", "Ti 12.354 5.694 13.900", "Ti 14.100 12.550 13.900", "Al 14.108 3.428 13.715", "Al 12.346 10.284 13.715", "C 15.872 0.000 13.882", "C 15.872 6.856 13.882", "Ti 16.759 8.001 15.405", "Ti 14.985 1.145 15.405", "Ti 14.985 5.711 15.405", "Ti 16.759 12.567 15.405", "Al 16.600 3.428 15.353", "Al 15.145 10.284 15.353", "C 18.518 0.000 15.475", "C 18.518 6.856 15.475", "Ti 19.494 7.961 16.911", "Ti 17.542 1.105 16.911", "Ti 17.542 5.751 16.911", "Ti 19.494 12.607 16.911", "Al 19.079 3.428 16.422", "Al 17.957 10.284 16.422", "C 21.163 0.000 16.873", "C 21.163 6.856 16.873"]}}, "notes_on_the_results": {"doubts": ["The clean slab's relaxation reaches its held middle, whose bonds changed by up to 5.6% and whose forces reach 0.2 eV/Å. So a thicker slab may give a lower work.", "r²SCAN gave the host's atoms at the faces moments of up to 0.47 μB, though the crystal isn't a magnet. It tends to overstate metals' magnetism."]}, "run_times": ["r²SCAN relaxation of the crystal, in VASP (8 atoms): 988 s on 32 vCPUs (AMD EPYC).", "a search of cuts and their faces on the learned potential PET-MAD, 2 runs (64 atoms): 581 to 1,011 s each on 16 vCPUs (AMD EPYC, Intel Xeon).", "r²SCAN relaxation of a slab, in VASP, 10 runs (64 atoms): 3,109 to 12,564 s each on 32 vCPUs (AMD EPYC).", "r²SCAN relaxation of a slab, from a shake, in VASP (64 atoms): 12,316 s on 32 vCPUs (AMD EPYC).", "r²SCAN single point of a slab, in VASP, 5 runs (64 atoms): 2,497 to 10,439 s each on 32 vCPUs (AMD EPYC, Intel Xeon).", "r²SCAN single point of the closed cell, in VASP (64 atoms): 1,569 s on 32 vCPUs (AMD EPYC).", "r²SCAN single point of a partly opened cut, in VASP, 10 runs (64 atoms): 1,590 to 11,473 s each on 32 vCPUs (AMD EPYC, Intel Xeon).", "PBEsol relaxation of the crystal, in VASP (8 atoms): 136 s on 32 vCPUs (AMD EPYC).", "PBEsol single point of the closed cell, in VASP (64 atoms): 1,344 s on 32 vCPUs (Intel Xeon).", "PBEsol single point of a slab, in VASP, 4 runs (64 atoms): 4,759 to 9,074 s each on 32 vCPUs (AMD EPYC, Intel Xeon).", "PBEsol single point of a partly opened cut, in VASP (64 atoms): 2,087 s on 32 vCPUs (AMD EPYC).", "RPBE relaxation of the crystal, in VASP (8 atoms): 148 s on 32 vCPUs (Intel Xeon).", "RPBE single point of the closed cell, in VASP (64 atoms): 2,890 s on 32 vCPUs (AMD EPYC).", "RPBE single point of a slab, in VASP, 2 runs (64 atoms): 4,157 to 6,218 s each on 32 vCPUs (AMD EPYC).", "RPBE single point of a partly opened cut, in VASP (64 atoms): 2,744 s on 32 vCPUs (Intel Xeon).", "r²SCAN+rVV10 single point of the closed cell, in VASP (64 atoms): 1,253 s on 32 vCPUs (AMD EPYC).", "r²SCAN+rVV10 single point of a slab, in VASP, 2 runs (64 atoms): 6,480 to 9,464 s each on 32 vCPUs (AMD EPYC, Intel Xeon).", "r²SCAN+rVV10 single point of a partly opened cut, in VASP (64 atoms): 2,058 s on 32 vCPUs (Intel Xeon).", "r²SCAN phonons and stiffness of the unstrained crystal, in VASP (32 atoms): 6,806 s on 32 vCPUs (AMD EPYC)."]}